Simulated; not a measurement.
{"material": "amorphous Al₆₇Mg₂₄Si₉ oxide", "family": "silicate glasses and oxynitrides", "design": {"base": "Al", "second": "Mg", "second_percent": 24, "third": "Si", "third_percent": 9, "fourth": null, "fourth_percent": 0, "nitrogen": 0}, "nominal_atomic_percent": {"Al": 27.63, "Mg": 9.9, "O": 58.76, "Si": 3.71}, "method": "One cell of this glass, which learned potentials quenched from the melt and DFT then relaxed. One cell's values scatter about the glass's. Springs kept the hot anions from pairing. So fast a quench leaves more disorder than a real glass has, and the composition may really crystallise or unmix. VASP then calculated the cells in r²SCAN+rVV10 at one k-point, without spin. A cell counts as relaxed if no force is over 0.15 eV/Å. A learned potential proposes how the ions follow a strain or a field, and directions in which it slides are pinned. That can leave one cell's modulus a fifth too high. The moduli are Voigt's averages, an upper bound. Neighbours are counted within 1.32 times the cation's usual distance to its three nearest anions, and their means are over the cations. The mean bond length averages each kind of bond's median. The formation energy is from the elements' crystals and molecules, whose runs had their own cutoff and k-meshes, with no correction. The electrons' responses are plain r²SCAN's. The spectrum is of independent electrons on a finer mesh, with the empty bands raised by HSE06's shift. Tauc's line is fitted where α is 30,000 to 200,000 per cm, and no gap is given where it ends well below the cells' lowest transitions. The index is at 633 nm, from ε∞ in a finite field, with that spectrum's dispersion.", "check_against_measurements": {"summary": "Against measurements on dense films and bulk glasses of oxides and oxynitrides, this method's mean error, and its root-mean-square error in a change, were: density 1% low and 5% (45 cases); Young's modulus 18% low and 21% (29 cases); index 1% high and 3% (34 cases); dielectric constant κ 3% low and 37% (76 cases); Tauc gap 13% low and 23% (31 cases, and 1 with no value). Over amorphous materials of all sorts, they were 1% high and 2% for 50 bond lengths, and 1% high and 13% for 53 coordination numbers. No formation energy or thermal conductivity was compared.", "properties": {"density": {"bar": "met", "least_change_taken_as_resolved": "12%"}, "Young's modulus": {"bar": "missed, with an error in a change of 21% (23% among films), against a bar of 11% and 64% for predicting no change", "least_change_taken_as_resolved": "26%"}, "refractive index": {"bar": "missed, with an error in a change of 4.1% among films, against a bar of 3.5% and 19% for predicting no change", "least_change_taken_as_resolved": "7%"}, "dielectric constant κ": {"bar": "missed, with an error in a change of 37% (45% among films), against a bar of 15% and 90% for predicting no change", "least_change_taken_as_resolved": "57%"}, "Tauc gap": {"bar": "missed, with an error in a change of 23%, against a bar of 9% and 39% for predicting no change", "least_change_taken_as_resolved": "26%"}, "mean bond length": {"bar": "missed, with an error in a change of 2.7% among films, against a bar of 2% and 22% for predicting no change", "least_change_taken_as_resolved": "4%"}, "mean coordination number": {"bar": "missed, with an error in a change of 13% (15% among films), against a bar of 10% and 69% for predicting no change", "least_change_taken_as_resolved": "17%"}}}, "atoms_in_the_cell": {"Al": 28, "Mg": 10, "O": 60, "Si": 4}, "density_g_per_cm3": 3.02, "youngs_modulus_gpa": 153.321, "mean_coordination": 4.571, "mean_bond_length_angstrom": 1.858, "formation_energy_ev_per_atom": -3.146, "static_dielectric_constant": 7.801, "refractive_index": 1.649, "tauc_gap_ev": 5.339, "bulk_modulus_gpa": 118.362, "shear_modulus_gpa": 59.7, "electronic_dielectric_constant": 2.678, "hse06_gap_between_levels_at_gamma_ev": 5.006, "failures": [], "structure_from_the_learned_potential": {"cubic_cell_side_angstrom": 10.443, "positions_angstrom": {"Al": [[3.145, 0.536, 1.471], [5.244, 7.964, 8.222], [8.232, 8.679, 5.363], [8.778, 2.764, 3.637], [7.532, 3.672, 0.92], [4.065, 3.747, 4.862], [8.118, 0.909, 6.152], [0.92, 2.767, 5.367], [2.931, 7.935, 9.769], [5.244, 9.812, 0.274], [1.128, 2.402, 8.633], [3.072, 5.232, 9.098], [9.056, 8.987, 0.449], [8.615, 2.631, 8.727], [6.709, 6.769, 0.23], [0.423, 6.846, 4.644], [6.243, 8.349, 2.835], [3.416, 0.284, 7.753], [0.064, 4.354, 2.625], [7.635, 6.026, 4.572], [3.769, 7.9, 2.139], [0.49, 9.928, 5.598], [2.268, 5.332, 5.987], [0.074, 4.959, 7.385], [4.929, 2.58, 2.26], [7.866, 3.913, 6.088], [2.025, 6.04, 1.914], [7.442, 0.729, 1.755]], "Mg": [[7.745, 9.863, 8.594], [2.909, 8.221, 6.773], [3.032, 0.714, 4.468], [10.114, 1.219, 0.95], [7.98, 6.774, 7.66], [5.508, 5.134, 7.414], [5.128, 2.615, 9.581], [5.326, 5.477, 2.343], [4.353, 6.859, 4.732], [5.35, 9.442, 5.328]], "O": [[4.257, 2.136, 5.508], [1.915, 7.856, 2.096], [3.638, 9.159, 8.52], [4.958, 7.849, 6.451], [7.641, 8.589, 6.999], [1.807, 1.7, 0.981], [5.035, 3.86, 3.441], [1.22, 1.027, 5.268], [0.661, 3.157, 7.096], [0.562, 8.735, 4.174], [4.53, 8.607, 3.573], [6.307, 6.638, 3.651], [8.787, 1.24, 2.735], [2.678, 6.234, 0.23], [10.098, 2.29, 9.625], [6.676, 5.161, 0.977], [6.252, 9.877, 1.769], [9.073, 3.719, 1.814], [4.025, 1.265, 2.863], [3.467, 10.063, 6.057], [2.048, 3.637, 9.632], [6.47, 6.646, 8.884], [6.075, 9.167, 9.341], [2.25, 6.986, 5.295], [8.999, 7.174, 4.802], [8.57, 2.37, 5.399], [9.367, 8.876, 9.13], [3.96, 3.396, 0.991], [9.909, 6.608, 8.004], [2.079, 10.292, 2.782], [0.501, 5.998, 3.023], [1.564, 4.251, 1.682], [0.062, 3.133, 3.854], [6.312, 3.236, 6.697], [2.004, 0.996, 8.345], [7.042, 9.109, 4.207], [8.037, 7.689, 0.912], [0.739, 8.777, 6.952], [8.226, 1.155, 7.853], [3.59, 9.118, 0.745], [1.862, 5.372, 7.736], [8.072, 4.371, 4.243], [3.853, 6.845, 8.637], [4.509, 0.97, 0.264], [4.477, 4.242, 8.765], [8.35, 0.191, 0.32], [8.853, 4.101, 7.637], [6.373, 0.663, 5.907], [10.359, 9.499, 1.539], [0.347, 5.38, 5.69], [6.613, 2.346, 1.784], [3.568, 6.196, 2.817], [4.855, 1.362, 7.957], [2.313, 3.803, 4.96], [1.267, 8.081, 9.424], [5.409, 7.451, 1.333], [7.193, 5.631, 6.258], [4.166, 5.191, 5.864], [9.206, 10.14, 5.543], [7.27, 2.994, 9.775]], "Si": [[1.036, 9.098, 2.632], [5.463, 1.863, 6.544], [0.124, 8.087, 8.343], [2.373, 3.206, 0.716]]}}, "structure_relaxed_by_dft": {"cubic_cell_side_angstrom": 10.442, "positions_angstrom": {"Al": [[3.151, 0.54, 1.474], [5.243, 7.963, 8.222], [8.232, 8.681, 5.361], [8.776, 2.763, 3.642], [7.53, 3.669, 0.923], [4.06, 3.755, 4.858], [8.115, 0.905, 6.15], [0.923, 2.764, 5.364], [2.937, 7.922, 9.771], [5.244, 9.812, 0.271], [1.129, 2.401, 8.632], [3.073, 5.225, 9.098], [9.062, 8.984, 0.443], [8.614, 2.629, 8.727], [6.706, 6.762, 0.234], [0.42, 6.849, 4.641], [6.231, 8.351, 2.842], [3.418, 0.277, 7.757], [0.058, 4.357, 2.629], [7.634, 6.024, 4.571], [3.76, 7.895, 2.14], [0.489, 9.928, 5.588], [2.263, 5.338, 5.988], [0.072, 4.964, 7.387], [4.932, 2.589, 2.267], [7.863, 3.915, 6.09], [2.024, 6.031, 1.916], [7.44, 0.724, 1.754]], "Mg": [[7.749, 9.868, 8.605], [2.91, 8.223, 6.762], [3.039, 0.711, 4.467], [10.115, 1.214, 0.946], [7.971, 6.786, 7.656], [5.498, 5.14, 7.416], [5.128, 2.61, 9.577], [5.322, 5.483, 2.344], [4.348, 6.858, 4.73], [5.355, 9.435, 5.335]], "O": [[4.248, 2.145, 5.507], [1.911, 7.85, 2.084], [3.634, 9.148, 8.515], [4.954, 7.84, 6.449], [7.638, 8.601, 6.999], [1.808, 1.695, 0.982], [5.041, 3.868, 3.445], [1.226, 1.026, 5.262], [0.672, 3.16, 7.091], [0.562, 8.732, 4.171], [4.524, 8.606, 3.575], [6.3, 6.641, 3.656], [8.786, 1.243, 2.728], [2.684, 6.224, 0.235], [10.099, 2.289, 9.624], [6.667, 5.155, 0.978], [6.25, 9.87, 1.768], [9.064, 3.73, 1.82], [4.028, 1.273, 2.867], [3.481, 10.063, 6.059], [2.043, 3.635, 9.632], [6.471, 6.645, 8.886], [6.072, 9.167, 9.334], [2.251, 6.992, 5.291], [8.998, 7.176, 4.805], [8.562, 2.37, 5.4], [9.378, 8.891, 9.125], [3.958, 3.397, 0.999], [9.899, 6.61, 8.004], [2.092, 10.282, 2.781], [0.503, 6.001, 3.026], [1.555, 4.25, 1.683], [0.061, 3.134, 3.857], [6.31, 3.24, 6.7], [2.004, 0.992, 8.345], [7.038, 9.11, 4.207], [8.049, 7.675, 0.892], [0.739, 8.773, 6.944], [8.222, 1.156, 7.852], [3.596, 9.108, 0.742], [1.864, 5.383, 7.738], [8.066, 4.369, 4.247], [3.874, 6.833, 8.653], [4.504, 0.965, 0.258], [4.473, 4.228, 8.758], [8.344, 0.187, 0.314], [8.857, 4.098, 7.638], [6.37, 0.671, 5.894], [10.359, 9.503, 1.534], [0.349, 5.392, 5.694], [6.608, 2.34, 1.779], [3.564, 6.193, 2.824], [4.854, 1.356, 7.953], [2.308, 3.812, 4.957], [1.273, 8.065, 9.422], [5.41, 7.445, 1.34], [7.193, 5.633, 6.26], [4.16, 5.195, 5.866], [9.208, 10.139, 5.544], [7.269, 2.992, 9.776]], "Si": [[1.038, 9.095, 2.627], [5.458, 1.869, 6.54], [0.128, 8.088, 8.34], [2.369, 3.206, 0.719]]}}, "run_times": ["melt and quench on the learned potential PET-MAD-S 1.6 (with VASP's single points, to correct its pressure), 6 runs (99 to 102 atoms): 6,591 to 8,798 s each on 4 vCPUs (AMD EPYC).", "r²SCAN+rVV10 relaxation in VASP, 6 runs (99 to 102 atoms): 262 to 498 s each on 16 vCPUs (AMD EPYC).", "r²SCAN response to a field in VASP, 4 runs (99 to 102 atoms): 546 to 720 s each on 16 vCPUs (AMD EPYC).", "r²SCAN+rVV10 force constants in VASP, 4 runs (99 to 102 atoms): 366 to 611 s each on 16 vCPUs (AMD EPYC, Intel Xeon).", "r²SCAN+rVV10 elastic constants in VASP, 6 runs (99 to 102 atoms): 682 to 963 s each on 16 vCPUs (AMD EPYC, Intel Xeon).", "HSE06 levels in VASP, 4 runs (99 to 102 atoms): 93 to 1,022 s each on 16 vCPUs (AMD EPYC, Intel Xeon).", "r²SCAN optical spectrum in VASP, 4 runs (99 to 102 atoms): 429 to 587 s each on 16 vCPUs (AMD EPYC)."]}